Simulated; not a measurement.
{"formula": "CsErCdTe3", "space_group": "Cmcm", "property": "large polarons", "method": {"name": "r²SCAN+rVV10, by Fröhlich's model and Feynman's solution of it, from the band masses, the Born charges and the vibrations at Γ, with the response to a field in r²SCAN", "program": "our DFT code", "known_error": "In our tests on six simple semiconductors and halides, the electrons' coupling lay within 20% of the value that follows from measurements in five (listed by Devreese, arXiv:cond-mat/0004497) and was half of it in CuCl (whose measured phonon we took from memory), and holes, edges of d or f bands and compounds of Pb, Bi or Po weren't tested; none of those tests used our PAW files with 4f in the core."}, "notes": ["Spin–orbit coupling is left out. Where an edge is made of the levels of Te, other than s levels, it can change that carrier's mass severalfold, and the other values change with the mass.", "With 4f held in the core, the band edges are those of the other electrons, and the real crystal may have a 4f level between them.", "Masses are in electron masses, at the polar phonons' energy from each band edge, and α is the Fröhlich coupling. The model leaves out short-range forces, which can trap a carrier whatever its α.", "Here k is in the reciprocal vectors of the cell that is given.", "The remaining notes are on the crystal's structure and ground state.", "Er is calculated as trivalent, with its 4f electrons held in the core, so their moment and levels are left out. Its PAW file is pslibrary's, regenerated with an added f projector that was set by agreement with VASP.", "The gap in r²SCAN+rVV10 is typically 20 to 30% too narrow, by our tests.", "With spin–orbit coupling a gap in r²SCAN+rVV10 is usually too narrow, so it needn't be nearer the real one than the gap without.", "The ground state's values with spin–orbit coupling are our DFT code's without it, plus the changes that VASP finds in r²SCAN, since our DFT code can't add it with our PAW files that hold 4f electrons in the core."], "caution": "The crystal's structure or ground state is in some doubt; see the notes after the results.", "structure": {"cell": {"a": 4.465, "b": 16.732, "c": 11.707}, "sites": [["Cs", "4c", 0, 0.2511, 0.25], ["Er", "4a", 0, 0, 0], ["Cd", "4c", 0, 0.5416, 0.25], ["Te", "4c", 0, 0.9362, 0.25], ["Te", "8f", 0, 0.3762, 0.5435]], "relaxed_in": "r²SCAN+rVV10", "starting_structure": "a measured one from the Crystallography Open Database"}, "values": {"electron_frohlich_coupling": 1.77, "electron_polaron_binding_meV": 29, "electron_polaron_mass_m_e": 0.72, "hole_frohlich_coupling": 1.67, "hole_polaron_binding_meV": 27, "hole_polaron_mass_m_e": 0.61, "mean_longitudinal_polar_phonon_meV": 16}, "ground_state": {"method": "r²SCAN+rVV10", "program": "our DFT code", "energy_above_hull_meV_per_atom": 0, "magnetic_order_without_4f_moments": "none"}, "notes_on_the_results": {"notes": ["ε∞ is 6.07 and ε₀ is 11.7, and 1/ε∞ − 1/ε₀, as a mean over directions, is 0.0780. The longitudinal polar modes that screen most lie between 10 and 21 meV.", "Electrons, at the zone-boundary point k = (0, 1, 0): the conductivity mass is 0.45, and α uses ⟨√m⟩² = 0.59. Summed over the polar modes, α is 1.77, and with a mean phonon of 16 meV the length √(ħ/2mω) is 20.2 Å. The polaron is bound by 28.6 meV, and its mass is 0.72. With the band's anisotropy, the coupling is taken to add to the polaron's mass as α = 2.32 would in a round band. By direction and band, the masses run from about 0.20 to 1.7 or more, so one mass stands for them only roughly.", "Holes, at Γ: the conductivity mass is 0.38, and α uses ⟨√m⟩² = 0.53. Summed over the polar modes, α is 1.67, and with a mean phonon of 16 meV the length √(ħ/2mω) is 21.4 Å. The polaron is bound by 26.9 meV, and its mass is 0.61. With the band's anisotropy, the coupling is taken to add to the polaron's mass as α = 2.34 would in a round band. By direction and band, the masses run from about 0.16 to 1.7 or more, so one mass stands for them only roughly.", "The remaining notes are on the crystal's structure and ground state.", "The ground state's band edges weren't searched for again with spin–orbit coupling, so its gap with that may be too wide."]}, "run_times": {"this_property": ["Our DFT code, r²SCAN+rVV10 finite-difference Γ-point phonons with their ground state (12 atoms, 48 k-points): 7.5 min on 16 vCPUs (AMD EPYC).", "Our DFT code, r²SCAN DFPT permittivity and Born charges with their ground state (12 atoms, 48 k-points, 256-point k-mesh for the field's response in a reduced basis): 3.3 min on 16 vCPUs (AMD EPYC).", "Our DFT code, r²SCAN+rVV10 single point with band energies, 2 runs (12 atoms, 24 k-points, bands at 56 k-points): 10 to 12 s each on 16 vCPUs (AMD EPYC).", "Our DFT code, r²SCAN+rVV10 single point with band energies (12 atoms, 24 k-points, bands at 1 k-point): 11 s on 4 vCPUs (AMD EPYC).", "Together these used 3.0 vCPU-hours."]}}